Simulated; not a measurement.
{"formula": "Cs4PtTe", "space_group": "P4/mmm", "property": "Bader charges", "method": {"name": "r²SCAN, with Bader's analysis of the density", "program": "our DFT code", "known_error": "In our tests on over 100 crystals, our DFT code's and VASP's mean charges of an element differed by 0.01 e in the median, and by about 0.3 e at most, in perchlorates, where our DFT code's match a calculation with all the electrons."}, "notes": ["A Bader charge is not an oxidation state: in a salt it's usually smaller, and in an alloy it also counts how the atoms share the space.", "Our own script averages the atoms' charges, and gives any maximum of the density on a bond between two like atoms of a non-metal or metalloid to those atoms.", "The values leave out spin–orbit coupling.", "The remaining notes are on the crystal's structure and ground state.", "In an intermetallic compound, boride, carbide or silicide of a transition metal, the gap in r²SCAN can be too wide as well as too narrow.", "With spin–orbit coupling a gap in r²SCAN is usually too narrow, so it needn't be nearer the real one than the gap without."], "structure": {"cell": {"a": 6.01, "c": 8.647}, "sites": [["Cs", "4i", 0, 0.5, 0.2307], ["Pt", "1a", 0, 0, 0], ["Te", "1d", 0.5, 0.5, 0.5]], "relaxed_in": "r²SCAN", "starting_structure": "a calculated one from the Open Quantum Materials Database"}, "values": {"mean_charges_e": {"Cs": 0.72, "Pt": -1.41, "Te": -1.45}, "mean_basin_volumes_Å3": {"Cs": 41.9, "Pt": 51.1, "Te": 64.7}}, "ground_state": {"method": "r²SCAN", "program": "our DFT code", "energy_above_hull_meV_per_atom": 37, "magnetic_order": "none"}, "notes_on_the_results": {"notes": ["The basins leave out 9% of the cell, where the density is under 0.001 electrons per bohr³."]}, "run_times": {"this_property": ["Our DFT code, r²SCAN single point with Bader charges (6 atoms, 108 k-points): 15 s on 4 vCPUs (Intel Xeon)."]}}